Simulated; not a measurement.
{"formula": "Y6Ag5Al", "space_group": "Cmmm", "property": "plasma frequency and Fermi velocity", "method": {"name": "r²SCAN", "program": "The DFT code and BoltzTraP2 26.3.1", "known_error": "In our tests on 28 metals, its plasma frequencies missed the measured ones by 13% in the median and were mostly too high, most of all in the magnets Fe and FeSn, at 1.7 and 2.6 times the measured."}, "notes": ["BoltzTraP2 interpolated the bands from 5941 irreducible k-points. The sums over the Fermi surface are at 300 K, without spin–orbit coupling. The plasma frequency is Drude's, unscreened. All electrons are taken to have one mean free path λ, which isn't calculated. Correlations that make electrons heavier are left out."], "structure": {"cell": {"a": 5.105, "b": 15.363, "c": 7.308}, "sites": [["Y", "4k", 0, 0, 0.247], ["Y", "8n", 0, 0.3326, 0.2503], ["Ag", "2b", 0.5, 0, 0], ["Ag", "4i", 0, 0.1682, 0], ["Ag", "4j", 0, 0.1596, 0.5], ["Al", "2c", 0.5, 0, 0.5]], "relaxed_in": "r²SCAN", "starting_structure": "a calculated one from the Alexandria database"}, "values": {"plasma_frequency_eV": 3.11, "rms_fermi_velocity_1e5_m_per_s": 3.8, "resistivity_times_mean_free_path_1e-16_ohm_m2": 20.7, "lowest_plasma_frequency_eV": 2.98, "highest_plasma_frequency_eV": 3.21, "resistivity_times_mean_free_path_along_best_axis_1e-16_ohm_m2": 19.4, "resistivity_times_mean_free_path_along_worst_axis_1e-16_ohm_m2": 22.0}, "ground_state": {"method": "r²SCAN", "program": "dft", "energy_above_hull_meV_per_atom": 3, "magnetic_order": "none"}, "notes_on_the_results": {"notes": ["The plasma frequency is 3.21 eV along a, 3.14 along c and 2.98 along b, with a root mean square of 3.11. On their own k-mesh, these sums have 0.61 states per eV and atom at the Fermi level.", "The resistivity times λ is 19.4 × 10⁻¹⁶ Ω m² along a, 20.8 along c and 22.0 along b, with a harmonic mean of 20.7."]}, "run_times": {"this_property": ["r²SCAN single point with band energies, 19 runs (12 atoms, 160 k-points): from 10 s (bands at 60 k-points) to 40 s (bands at 849 k-points) on 16 vCPUs (AMD EPYC), summing to 9.4 min.", "BoltzTraP2, band interpolation and Boltzmann transport, 5 runs (12 atoms): from 3 s (9 bands, 60 irreducible k-points) to 25 s (9 bands, 2,236 irreducible k-points) on 4 vCPUs (AMD EPYC), summing to 40 s.", "BoltzTraP2, band interpolation and Boltzmann transport (12 atoms, 9 bands, 5,941 irreducible k-points): 2.5 min on 32 vCPUs (AMD EPYC).", "Together these used 3.9 vCPU-hours."]}}